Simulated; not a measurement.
{"formula": "KTl2Np3O12", "space_group": "R-3m", "property": "refractive index and optical absorption", "method": {"name": "r²SCAN with spin–orbit coupling, by independent particles, with the shift that would give HSE06's gap without the coupling, and without excitons, local fields or phonons", "program": "dft", "known_error": "In our tests it missed 15 measured gaps of compounds of Tl, Pb or Bi by 0.4 eV on average, mostly too low, and eight refractive indices were 4% too high."}, "notes": ["Each transition is smeared by 0.1 eV, which limits how well an onset is placed.", "The remaining notes are on the crystal's structure and ground state.", "The ground state's two gaps alone don't show whether spin–orbit coupling has inverted the bands.", "Where empty 5f levels set the gap, that in r²SCAN can be far narrower than a hybrid functional's, and we haven't tested it against measurement.", "With spin–orbit coupling a gap in r²SCAN is usually too narrow, unless the bands are inverted, so it needn't be nearer the real one than the gap without."], "caution": "Some of these results are doubtful; see the notes after them.", "values": {"refractive_index_at_long_wavelengths": 2.22, "electronic_permittivity": 4.95, "refractive_index_at_589_nm": 2.43, "refractive_index_at_589_nm_by_polarisation": {"across c": 2.52, "along c": 2.25}, "birefringence_at_long_wavelengths": 0.093, "birefringence_at_589_nm": 0.267, "abbe_number": null, "onset_of_direct_absorption_at_1_per_μm_eV": 2.24, "onset_above_band_gap_eV": 0.28, "onset_of_direct_absorption_at_10_per_μm_eV": 2.98, "direct_absorption_at_589_nm_per_μm": 0.42, "efficiency_of_an_ideal_solar_cell_0.5_μm_thick_by_direct_absorption_percent": 16.6}, "structure": {"cell": {"a": 7.982, "c": 17.024}, "sites": [["K", "3a", 0, 0, 0], ["Tl", "6c", 0, 0, 0.3899], ["Np", "9d", 0.5, 0, 0.5], ["O", "18h", 0.1263, 0.8737, 0.144], ["O", "18h", 0.1359, 0.8641, 0.7296]], "relaxed_in": "r²SCAN", "starting_structure": "a calculated one from the Alexandria database"}, "ground_state": {"method": "r²SCAN", "program": "dft", "energy_above_hull_meV_per_atom": 71, "magnetic_order": "none"}, "notes_on_the_results": {"notes": ["Every transition is moved up by 1.40 eV, which without the coupling would make the least direct gap 2.29 eV, as in HSE06. The coupling narrows r²SCAN's least direct gap by 0.33 eV, to 0.56 eV, which the shift makes 1.96 eV. The band gap is taken as 1.96 eV too, since the change in r²SCAN's would leave the one in HSE06 at 1.97 eV, above that direct gap.", "Some polarisation reaches 1 per μm at 2.18 eV, and at 2.81 eV all of them do, a spread of 0.63 eV. By axis, it is first reached at 2.18 eV across c and 2.81 eV along c.", "Up to 9 eV, the mean ε₂, smoothed by 0.1 eV, has peaks of 4.1 at 4.3 eV, 4.9 at 7.7 eV and 5.5 at 8.6 eV.", "Light of 589 nm lies above the direct gap, so the index there is the real part of a complex one, which we haven't tested and which can change fast with the wavelength. The mean index rises by 0.1946 from 656 to 486 nm, for an Abbe number of 7.4, which doesn't count, since the crystal absorbs at or near those wavelengths.", "Sunlight (AM1.5G) offers 15.4 mA/cm² above the band gap of 1.96 eV, of which a film 500 nm thick on a mirror, with no reflection at its front, absorbs 10.9. With only the radiative loss of a perfect absorber with that gap, a film's efficiency would be 16.6%. That is as uncertain as the absorption near the edge.", "Without the coupling, by the same functional and shift, absorption would reach 1 per μm at 3.01 eV, which is 0.72 eV above its band gap of 2.29 eV; the spread between polarisations would be 0.36 eV; the index at 589 nm would be 2.36; a film's efficiency would be 5.6%.", "With an empty 5f shell, the real absorption can begin far under HSE06's gap. UO₃'s begins about 1 eV under it (Wei et al., Chem. Sci. 16, 6744, 2025), and uranyl salts absorb from 2.5 eV (Skrodzki et al., Sci. Rep. 8, 11629, 2018), though our HSE06 gives UO₂F₂ a gap of 5.0 eV. The shift exceeds the unshifted direct gap with the coupling, so the strength of the absorption near the edge is uncertain. r²SCAN misplaces the f levels of Np, so the transitions from or to them are unreliable."]}, "run_times": {"this_property": ["r²SCAN single point (18 atoms, 5×5×5 k-mesh): 34 s on 4 vCPUs (Intel Xeon).", "HSE06 single point (18 atoms, 4×4×4 k-mesh): 81 s on 16 vCPUs (Intel Xeon).", "r²SCAN+SOC single point with band energies (18 atoms, 4×4×4 k-mesh, with a search for the band edges over many further k-points): 3.5 min on 16 vCPUs (Intel Xeon).", "r²SCAN+SOC ground state and band symmetries (18 atoms, 4×4×4 k-mesh): 91 s on 16 vCPUs (Intel Xeon).", "r²SCAN+SOC single point with independent-particle optics (18 atoms, 98 k-points, 2,646-point k-mesh for the optics, 198 empty bands): 53 min on 32 vCPUs (Intel Xeon).", "r²SCAN single point with independent-particle optics (18 atoms, 98 k-points, 2,646-point k-mesh for the optics, 99 empty bands): 4.0 min on 16 vCPUs (Intel Xeon).", "r²SCAN single point with independent-particle optics (18 atoms, 98 k-points, 99 empty bands, k·p interpolation between the k-points): 25 min on 4 vCPUs (Intel Xeon).", "Together these used 33 vCPU-hours."]}}